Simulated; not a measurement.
{"material": "amorphous Hf₅₉Al₃₀Ti₁₁ oxide", "nominal_atomic_percent": {"Al": 10.53, "Hf": 20.7, "O": 64.91, "Ti": 3.86}, "how_its_cells_were_made": "The learned potential PET-MAD-S 1.6 cooled 6 melts of about 99 atoms (starting temperature 3900 to 4400 K) at 85 to 98 K/ps, with its pressure corrected to DFT's, to 45% of their starting temperature, and then to 300 K in a few ps. VASP, in r²SCAN+rVV10 without spin, then relaxed each glass's atoms and volume at 0 K. Springs kept the hot anions from pairing. So fast a quench leaves more disorder than a real glass has, and the composition may really crystallise or unmix.", "cell": "Number 5 of 6. One cell's values scatter about the glass's.", "atoms_in_the_cell": {"Al": 10, "Hf": 21, "O": 65, "Ti": 4}, "structure": {"method": "A learned potential's quench, last relaxed in r²SCAN+rVV10 by our DFT code.", "cubic_cell_side_angstrom": 10.479, "positions_angstrom": {"Al": [[2.14, 3.97, 3.25], [7.45, 10.01, 6.55], [9.19, 0.84, 0.97], [5.95, 2.94, 4.8], [8.23, 4.17, 7.12], [3.78, 3.02, 9.73], [6.52, 0.15, 9.66], [1.08, 8.58, 6.21], [1.28, 2.3, 0.82], [0.08, 7.04, 0.51]], "Hf": [[2.73, 5.53, 0.75], [9.02, 3.93, 9.93], [9.96, 9.91, 8.96], [1.51, 5.6, 8.2], [4.41, 5.77, 6.93], [2.28, 7.14, 3.76], [5.47, 8.16, 1.55], [2.34, 0.51, 8.41], [8.21, 6.0, 2.03], [5.94, 5.61, 9.81], [4.26, 10.0, 5.86], [4.98, 5.77, 3.88], [6.03, 2.33, 7.82], [3.28, 2.8, 6.11], [9.9, 1.41, 6.2], [1.64, 0.65, 4.13], [9.06, 6.82, 7.93], [6.19, 2.92, 1.58], [7.46, 7.4, 5.11], [9.94, 8.64, 3.38], [9.75, 4.8, 4.62]], "O": [[3.88, 9.7, 1.59], [0.31, 10.42, 0.28], [0.24, 2.01, 4.46], [1.1, 9.38, 7.81], [5.08, 1.67, 5.97], [1.44, 6.81, 1.86], [4.43, 1.95, 1.68], [1.43, 6.55, 9.96], [0.42, 6.99, 7.1], [0.52, 1.35, 8.06], [9.61, 5.53, 0.56], [1.71, 1.13, 2.09], [6.16, 1.62, 3.58], [6.83, 6.86, 0.66], [9.41, 0.08, 2.6], [6.47, 0.32, 7.87], [9.67, 7.95, 9.49], [3.83, 2.14, 8.13], [8.99, 6.66, 3.89], [6.57, 6.92, 3.15], [8.16, 9.09, 4.16], [3.37, 5.17, 2.77], [5.45, 7.0, 8.37], [1.14, 5.1, 4.13], [7.75, 1.63, 1.73], [5.92, 6.3, 5.67], [3.73, 0.25, 4.04], [7.32, 4.32, 0.56], [2.72, 8.77, 5.43], [6.06, 4.11, 3.25], [2.62, 4.48, 6.94], [6.33, 9.83, 2.43], [8.03, 0.84, 5.26], [3.07, 6.97, 7.95], [6.95, 3.36, 6.2], [4.7, 4.2, 0.38], [3.44, 6.31, 5.17], [9.58, 3.44, 6.19], [9.39, 7.77, 1.66], [3.96, 9.67, 7.83], [7.71, 5.44, 8.65], [10.02, 2.41, 0.4], [8.25, 0.06, 10.12], [0.59, 7.64, 4.72], [10.09, 4.86, 8.44], [4.17, 7.54, 2.97], [4.64, 4.1, 5.33], [5.55, 9.19, 10.1], [8.51, 5.72, 6.15], [5.85, 1.84, 9.91], [4.24, 6.9, 0.2], [2.48, 0.89, 6.25], [1.47, 9.24, 2.83], [7.99, 2.92, 8.45], [8.8, 4.3, 3.03], [6.07, 9.21, 5.62], [0.26, 10.05, 5.28], [8.93, 0.05, 7.41], [5.21, 4.3, 8.25], [2.53, 4.33, 9.56], [8.09, 8.24, 6.89], [2.67, 2.63, 4.21], [2.5, 1.71, 10.16], [2.62, 9.37, 9.92], [1.68, 3.81, 1.56]], "Ti": [[4.09, 8.25, 9.05], [7.71, 0.39, 3.43], [2.07, 9.99, 1.17], [4.77, 0.5, 2.61]]}}, "density": {"method": "The volume that VASP's r²SCAN+rVV10 gave after the learned potential's quench.", "known_error": "It was 4% from the measured density (root mean square) in 45 oxide glasses and dense films.", "g_per_cm3": 7.58}, "thermal_conductivity": {"method": "Calculated by the harmonic theory of Allen and Feldman, in r²SCAN+rVV10 without spin, by our plane-wave PAW DFT code. That relaxed the cell's atoms again at its volume, to 0.003 eV/Å, and found its force constants by perturbation theory, at 500 eV and Γ. They were interpolated to 4×4×4 wavevectors, with the long-ranged forces of the Born charges. A mode's diffusivity sums its couplings to the others by the heat flux, and we gave that sum's delta function a Gaussian's standard deviation of 1.3 meV, which is four spacings of the lower half of the modes. The modes have Bose–Einstein statistics, and the structure is frozen at every temperature. Anharmonicity, the long free paths of sound waves, any electrons' heat and a film's interfaces are left out.", "known_error": "It usually reads low, and it failed its check on films. For about 55 bulk oxide glasses at room temperature, it gave a median 0.8 of the measured value, and 0.65 to 1.1 for eight in ten. About a quarter of those were measured as diffusivities, which we multiplied by our own heat capacities. For 19 oxide and nitride films the median was 0.8 too, but that range was 0.5 to 1.6, and it predicted the changes between one laboratory's films no better than assuming none. In–Zn and In–Ga–Zn oxides read 0.45 to 0.75, and no oxide of Hf or Zr could be checked. Other temperatures are nearly unchecked, and the cold values can be much lower still, as Si₃N₄'s was at 100 K.", "at_300_k_w_per_m_k": 0.907, "along_x_y_and_z_at_300_k_w_per_m_k": [0.916, 0.844, 0.96], "by_temperature_w_per_m_k": {"100 K": 0.39, "150 K": 0.573, "200 K": 0.718, "250 K": 0.827, "300 K": 0.907, "400 K": 1.01, "500 K": 1.07, "600 K": 1.1}}, "dielectric_response": {"method": "Perturbation theory in r²SCAN+rVV10 by our DFT code, on a shifted 2×2×2 mesh, with the ions' part from the harmonic modes at Γ. One soft mode can dominate that part in a cell.", "known_error": "These weren't themselves checked against measurements. In 356 oxide cells both constants were a median 2% above those of a method in VASP, whose static constant erred by about 25% against measured oxides. That one was 1.6 to 1.8 times too high for five of nine films with much La or Zr, and only 0.4 to 0.6 of the four highest measured constants, those of Nb₂O₅, SrTa₂O₆, LaLuO₃ and a bismuth borate.", "electronic_dielectric_constant": 4.2, "static_dielectric_constant": 17.7, "mean_born_charges_e": {"Al": 3.09, "Hf": 4.91, "O": -2.36, "Ti": 4.92}}, "run_times": ["r²SCAN+rVV10 relaxation, perturbation theory with a field and Allen–Feldman sums in our DFT code (100 atoms): 649 s on 16 vCPUs (AMD EPYC)."]}